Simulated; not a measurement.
{"material": "amorphous Si₃₉Te₆₁", "nominal_atomic_percent": {"Si": 39.0, "Te": 61.0}, "how_its_cells_were_made": "A learned potential (a NEP) cooled 6 melts of about 100 atoms (starting temperature 1200 K) at 0.7 K/ps, under 0.3 GPa, and another, PET-MAD, annealed them. VASP, in r²SCAN+rVV10 without spin, then relaxed each glass's atoms and volume at 0 K. The melts were cooled under a load, which was chosen to bring six trial glasses near their measured densities. So fast a quench leaves more disorder than a real glass has, and the composition may really crystallise or unmix.", "cell": "Number 1 of 6. One cell's values scatter about the glass's.", "atoms_in_the_cell": {"Si": 39, "Te": 61}, "structure": {"method": "A learned potential's quench, last relaxed in r²SCAN+rVV10 by our DFT code.", "cubic_cell_side_angstrom": 15.108, "positions_angstrom": {"Si": [[8.76, 3.62, 0.15], [1.61, 5.68, 9.94], [6.44, 11.21, 12.89], [7.2, 11.66, 5.83], [10.28, 7.08, 13.52], [5.91, 2.18, 13.87], [9.54, 2.37, 6.03], [13.56, 11.26, 7.19], [2.65, 12.11, 2.22], [0.26, 10.25, 1.56], [8.97, 8.96, 13.96], [8.68, 10.38, 7.1], [7.25, 14.82, 6.06], [0.32, 13.63, 9.32], [5.54, 10.74, 4.46], [0.18, 11.58, 10.46], [2.17, 2.54, 4.49], [14.94, 4.1, 10.06], [10.58, 9.36, 6.18], [3.36, 12.48, 10.83], [8.23, 2.48, 3.99], [12.54, 9.33, 0.1], [6.89, 7.01, 6.56], [5.24, 7.69, 4.97], [14.44, 1.64, 3.39], [11.94, 10.9, 8.84], [9.48, 2.6, 13.24], [8.29, 13.74, 14.99], [14.11, 0.27, 10.15], [2.07, 3.88, 12.99], [3.87, 4.91, 6.63], [8.76, 6.11, 5.44], [14.98, 3.2, 12.24], [9.92, 15.0, 1.12], [9.25, 2.04, 1.9], [1.94, 0.8, 1.68], [1.21, 9.71, 9.5], [12.24, 0.98, 3.73], [11.05, 3.88, 12.03]], "Te": [[1.32, 0.12, 4.15], [3.45, 2.75, 2.28], [6.7, 7.91, 14.44], [3.64, 6.6, 0.56], [11.65, 14.99, 10.09], [10.19, 4.65, 6.89], [11.54, 0.81, 6.12], [14.59, 13.53, 6.93], [6.63, 0.51, 0.53], [15.07, 2.04, 8.56], [10.02, 5.8, 0.62], [11.53, 3.07, 2.53], [11.7, 2.89, 9.83], [2.61, 13.87, 0.4], [13.92, 11.43, 14.93], [2.7, 14.49, 9.45], [4.73, 12.87, 3.38], [12.89, 11.24, 11.16], [11.84, 13.97, 2.38], [1.98, 6.33, 7.52], [15.07, 3.79, 4.56], [9.77, 12.19, 8.54], [6.07, 5.0, 7.84], [13.03, 4.16, 13.64], [3.79, 5.74, 4.22], [3.61, 4.7, 11.12], [10.31, 7.74, 4.3], [6.09, 1.26, 4.43], [14.77, 1.58, 0.9], [9.51, 5.86, 11.51], [7.67, 4.9, 3.52], [6.78, 11.72, 0.27], [0.19, 9.41, 7.2], [0.55, 11.74, 3.6], [1.53, 12.01, 12.54], [13.01, 5.55, 9.59], [11.5, 8.47, 8.35], [0.95, 7.83, 11.18], [13.95, 8.21, 1.91], [3.42, 1.71, 13.58], [12.22, 10.97, 5.08], [3.71, 10.38, 9.47], [5.8, 13.18, 7.32], [2.72, 9.91, 0.98], [6.36, 8.83, 3.0], [10.19, 10.0, 0.82], [3.77, 9.56, 5.77], [1.36, 5.47, 14.76], [6.33, 4.31, 0.0], [15.04, 0.7, 12.46], [5.59, 13.28, 11.71], [8.75, 10.57, 11.97], [7.34, 8.67, 8.41], [9.7, 13.42, 12.88], [11.03, 0.66, 13.99], [3.29, 2.46, 6.71], [5.06, 9.16, 12.55], [8.26, 1.15, 7.83], [12.59, 7.94, 13.12], [8.69, 13.3, 4.61], [7.46, 1.97, 11.85]]}}, "density": {"method": "The volume that VASP's r²SCAN+rVV10 gave after the learned potential's quench.", "known_error": "It was about 4% under the measured density in 32 chalcogenide glasses and films.", "g_per_cm3": 4.28}, "thermal_conductivity": {"method": "Calculated by the harmonic theory of Allen and Feldman, in r²SCAN+rVV10 without spin, by our plane-wave PAW DFT code. That relaxed the cell's atoms again at its volume, to 0.003 eV/Å, and found its force constants by perturbation theory, at 300 eV and Γ. They were interpolated to 4×4×4 wavevectors, with the long-ranged forces of the Born charges. A mode's diffusivity sums its couplings to the others by the heat flux, and we gave that sum's delta function a Gaussian's standard deviation of 0.37 meV, which is four spacings of the lower half of the modes. The modes have Bose–Einstein statistics, and the structure is frozen at every temperature. Anharmonicity, the long free paths of sound waves, any electrons' heat and a film's interfaces are left out.", "known_error": "It usually reads low, and it failed its check on changes. For about 35 chalcogenide glasses and films at room temperature, it gave a median of about 0.75 of the measured value, and 0.6 to 1.15 for eight in ten. Most bulk selenides read about 0.7, as did Ge₂Sb₂Te₅, the best-measured film, while one laboratory's films and two Te-rich glasses mostly read high. It followed the changes among bulk Ge–Ga–Se glasses, but among like tellurides it did worse than assuming none. Other temperatures are unchecked, and many such glasses soften or crystallise below 600 K.", "at_300_k_w_per_m_k": 0.132, "along_x_y_and_z_at_300_k_w_per_m_k": [0.155, 0.151, 0.0887], "by_temperature_w_per_m_k": {"100 K": 0.114, "150 K": 0.122, "200 K": 0.127, "250 K": 0.13, "300 K": 0.132, "400 K": 0.134, "500 K": 0.135, "600 K": 0.135}}, "dielectric_response": {"method": "Perturbation theory in r²SCAN+rVV10 by our DFT code, on one shifted k-point, with the ions' part from the harmonic modes at Γ. One soft mode can dominate that part in a cell.", "known_error": "These weren't checked against measurements, and defect levels in a quenched cell's gap can inflate them. In 99 chalcogenide cells the electronic constant was a median 6% above that of a method in VASP, and the static one 9%.", "electronic_dielectric_constant": 8.75, "static_dielectric_constant": 11.9, "mean_born_charges_e": {"Si": 1.52, "Te": -0.97}}, "run_times": ["r²SCAN+rVV10 relaxation, perturbation theory with a field and Allen–Feldman sums in our DFT code (100 atoms): 883 s on 16 vCPUs (AMD EPYC)."]}